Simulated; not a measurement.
{"molecule": "FeCpH", "what": "How (cyclopentadienyl)hydridoiron ionises, takes up an electron and breaks into ions, in the gas", "formula": "C5H6Fe", "ligands": {"Cp": "cyclopentadienyl"}, "about": "Each species is calculated as one molecule in vacuum, in its lowest form found. Molecules are chosen to fill series, and some have never been made.", "series": ["The ions of MCpH, in the gas", "The ions of FeCpX, in the gas", "The ions of FeCp₂₋ₙHₙ, in the gas", "The ions of FeCpH(CO)ₙ, in the gas", "Ions by the loss of Cp from MCpH, in the gas", "Ions by the loss of Cp from FeCpX, in the gas", "Ions by the loss of Cp from FeCpH(CO)ₙ, in the gas", "Ions by the loss of H from MCpH, in the gas", "Ions by the loss of X from FeCpX, in the gas", "Ions by the loss of H from FeCpH(CO)ₙ, in the gas"], "method": {"program": "PySCF 2.15.1, with density fitting. Our own code converges most of its orbitals, by direct minimisation, moves the atoms, and does some of its sums in a faster order.", "structures": "Relaxed in ωB97X-D3(BJ) and def2-TZVP (def2-SVP on C and H past 12 atoms), with core potentials beyond Kr, and with diffuse s and p functions for an anion. Differences of its forces gave the harmonic vibrations. Hirshfeld's charges and spins rest on spherical, spin-restricted Hartree–Fock atoms in their ground configurations, with fractional fillings.", "search": "A neutral's shapes, conformers and spins were searched with the learned potential OrbMol-v2, and then with DFT. Each ion was relaxed in its likely spins, first in def2-SVP, from the neutral's structure, from forms that the potential proposed and, with up to 8 atoms, from stretched and bent ones. It's the lowest form that any start reached, even if its bonds changed. Other isomers weren't searched for, and may lie lower.", "energies": "Differences of single points on those structures, with all electrons and scalar relativity (X2C), in x2c-TZVPPall with diffuse s, p and d functions (on H, x2c-TZVPall with a diffuse s). Each electronic state is the lowest found in ωB97X-D3(BJ), and the other methods start from it. Open shells are unrestricted, and so is a singlet where that was found to lower it. The main method is ωB97M-V, whose VV10 term is added after convergence, and B2GP-PLYP is a double hybrid. Each species has the spin that is lowest in ωB97M-V, unless all three other functionals put another lower. PBE0, and r²SCAN more so, tend to spread a hole or an extra electron too widely, which makes such ions too stable. An anion counts only if it holds its electron, in ωB97M-V and at its own structure, since the energy of one that doesn't depends on the basis.", "CCSD(T)": "On BHandHLYP's determinant of the same state, in x2c-QZVPPall with diffuse s to f functions (on H, x2c-TZVPPall with diffuse s and p). The empty orbitals are cut to the natural ones with fillings over about 10⁻⁴, and MP2 adds the rest. The valence is correlated, with the outer core of groups 1 to 12 and the filled d shell of groups 13 and 14. It isn't extrapolated to a complete basis.", "shared_terms": "Every method's value includes the same spin–orbit shift, from two-component X2C with Boettger's screening, in a split-valence basis, with 30% exact and 70% non-collinear Slater exchange, whose spin part is scaled where a transition metal's spin would otherwise change. In tests that scaling itself lowered a state by up to 0.14 eV (2% of an ionisation energy), and which states had it isn't recorded. The shift can also miss much of a degenerate level's lowering, which matters most in small radicals of heavy metals. Adiabatic values and thresholds are for 0 K, with the same unscaled zero-point energies. Vertical ones have none. An affinity is positive where the anion lies below the neutral.", "neutrals_whose_search_was_refined_in_PBE0-D3(BJ)_in_dft": ["Cp", "FeCp"]}, "checks_against_measurements": ["On 24 measured vertical ionisation energies of transition metals' compounds (d⁰ and d¹⁰ halides and oxides, metallocenes and two carbonyls), ωB97M-V is off by a mean of 0.22 eV (2.3%), which passes the limit of 5% that was set beforehand, as do its trends. It had no case like this one, so this counts as unchecked.", "On 23 measured adiabatic ionisation energies of transition metals' compounds (small oxides, carbonyls, Cp compounds and three monofluorides), ωB97M-V is off by a mean of 0.22 eV (2.9%), which passes the limit of 5% that was set beforehand, as do its trends. It had no case like this one, so this counts as unchecked.", "On 36 measured adiabatic electron affinities of transition metals' compounds (mostly oxides and carbonyls, with only two halides), ωB97M-V is off by a mean of 0.20 eV (9.8%), which passes the limit of 12% that was set beforehand, as do its trends. It had no case like this one, so this counts as unchecked.", "On 14 measured vertical detachment energies (two thirds of them of metal halides' closed-shell anions), ωB97M-V is off by a mean of 0.13 eV (2.7%), but that is too few to judge. It gave no value for 1 more. Its mean signed error is -2.0%, and its largest is 0.22 eV. Its differences between related molecules are 17% off, and 5 of the 5 that are clearly not zero have the right sign. The other methods' mean errors are PBE0-D3(BJ) 11.1% on 14, r²SCAN-D4 15.0% on 14, B2GP-PLYP-D3(BJ) 5.4% on 14, CCSD(T) 1.2% on 14.", "On 16 measured thresholds of dissociative ionisation (of halomethanes, three hydrides and three carbonyls), ωB97M-V is off by a mean of 0.25 eV (2.1%), which passes the limit of 3% that was set beforehand, as do its trends. It had no case like this one, so this counts as unchecked.", "Vertical affinities and the other thresholds have no check of their own."], "check_of_the_search": "120 of these molecules, of up to 25 atoms, were drawn at random and calculated again from other starts, with twice the search. Of 63 main-group ones, 59 kept their ionisation energies and adiabatic affinity within 0.05 eV (about 0.5% of an ionisation energy), and in 1 a value changed by over 0.2 eV or only one search found the ion. Of 57 with a transition metal, 54 kept their ionisation energies and adiabatic affinity within 0.05 eV (about 0.5% of an ionisation energy), and in none a value changed by over 0.2 eV or only one search found the ion.", "check_in_a_second_code": "Psi4 1.11 repeated ωB97M-V's single points for 56 small molecules drawn at random, from its own first guess and with no search for the electronic state. Of 99 adiabatic ionisation energies and affinities, 88 agree within 0.02 eV (about 0.2% of an ionisation energy, or 1% of an affinity), and 9 differ by over 0.1 eV. In 8 of those Psi4's total energies are the higher, as they would be if it stopped in a higher state. The median difference is 0.3 meV. ", "doubts": ["Some of these results are doubtful; see the notes after them."], "ionisation": {"vertical_ionisation_energy": {"eV": {"ωB97M-V": 8.34, "PBE0-D3(BJ)": 8.03, "r²SCAN-D4": 7.82, "B2GP-PLYP-D3(BJ)": 8.18, "CCSD(T)": 8.04}, "agreement": "They agree on its sign, and span 0.52 eV (6% of ωB97M-V's).", "of_which_eV": {"spin–orbit": 0.0}}, "adiabatic_ionisation_energy": {"the_ion_is": "rearranged", "eV": {"ωB97M-V": 7.64, "PBE0-D3(BJ)": 7.71, "r²SCAN-D4": 7.79, "B2GP-PLYP-D3(BJ)": 7.56, "CCSD(T)": 7.94}, "agreement": "They agree on its sign, and span 0.38 eV (5% of ωB97M-V's).", "of_which_eV": {"zero-point": 0.15, "spin–orbit": -0.02}}, "the_ion's_relaxation_from_the_neutral's_structure_in_ωB97M-V_eV": -0.84, "the_orbital_that_is_emptied_in_ωB97M-V": {"percent_on": {"Fe 3d": 97}, "rms_radius_Å": 0.8, "without_that_electron_it_is_a": "sextet"}, "notes": ["FeCpH⁺ has 1 stretched or broken Fe–H bond (2.54 Å) and 1 new C–H contact at a bonding distance (1.11 Å).", "A spectrum is unlikely to show the adiabatic value, since that form is so unlike the neutral, and a barrier may lie between them.", "In the search's def2-SVP, the lowest form with the neutral's bonds is a sextet 1.0 eV higher, which may not be a minimum."]}, "attachment": {"vertical_electron_affinity": {"eV": {"ωB97M-V": 0.75, "PBE0-D3(BJ)": 0.56, "r²SCAN-D4": 0.79, "B2GP-PLYP-D3(BJ)": 0.87, "CCSD(T)": 0.67}, "agreement": "They agree on its sign, and span 0.31 eV (41% of ωB97M-V's).", "of_which_eV": {"spin–orbit": 0.0}}, "adiabatic_electron_affinity": {"eV": {"ωB97M-V": 0.82, "PBE0-D3(BJ)": 0.63, "r²SCAN-D4": 0.84, "B2GP-PLYP-D3(BJ)": 0.89, "CCSD(T)": 0.71}, "agreement": "They agree on its sign, and span 0.26 eV (32% of ωB97M-V's).", "of_which_eV": {"zero-point": 0.06, "spin–orbit": 0.0}}, "anion's_vertical_detachment_energy": {"eV": {"ωB97M-V": 0.81, "PBE0-D3(BJ)": 0.62, "r²SCAN-D4": 0.86, "B2GP-PLYP-D3(BJ)": 0.87, "CCSD(T)": 0.72}, "agreement": "They agree on its sign, and span 0.25 eV (31% of ωB97M-V's).", "of_which_eV": {"spin–orbit": 0.0}}, "the_ion's_relaxation_from_the_neutral's_structure_in_ωB97M-V_eV": -0.01, "the_extra_electron's_orbital_in_the_relaxed_anion_in_ωB97M-V": {"percent_on": {"Fe 3d": 70, "Fe 4s": 25, "beyond the free atoms' filled and partly filled shells": 4}, "rms_radius_Å": 1.4, "without_that_electron_it_is_a": "quintet"}}, "breaking": {"a_threshold_is": "The least energy that an electron has to bring, for two parts at rest in their lowest forms. An ion can appear later than that, since no barrier or rate of breaking is calculated, and attachment happens only at the molecule's resonances, which aren't calculated either. A negative threshold means that the step gives out energy. To break a bond into neutrals or an ion pair, an electron usually has to excite the molecule first, which can take several eV more than the energy given. Only the breaks that are listed were calculated, and another, such as one within a ligand or the loss of H2 or HX, may need less.", "breaks": [{"parts": [{"species": "FeH", "name": "iron monohydride", "spins": {"FeH": "quartet", "FeH⁺": "quintet", "FeH⁻": "quintet"}, "in_ωB97M-V_eV": {"adiabatic ionisation energy": 7.62, "adiabatic electron affinity": 0.69}}, {"species": "Cp", "name": "cyclopentadienyl radical", "spins": {"Cp": "doublet", "Cp⁺": "triplet", "Cp⁻": "singlet"}, "in_ωB97M-V_eV": {"adiabatic ionisation energy": 8.32, "adiabatic electron affinity": 1.78}}], "thresholds": [{"bond dissociation energy at 0 K": "FeCpH → FeH + Cp", "eV": {"ωB97M-V": 3.56, "PBE0-D3(BJ)": 3.68, "r²SCAN-D4": 3.68, "B2GP-PLYP-D3(BJ)": 3.98, "CCSD(T)": 4.07}, "agreement": "They agree on its sign, and span 0.51 eV (14% of ωB97M-V's).", "of_which_eV": {"zero-point": -0.17, "spin–orbit": -0.04}}, {"dissociative ionisation": "e⁻ + FeCpH → FeH⁺ + Cp + 2 e⁻", "eV": {"ωB97M-V": 11.17, "PBE0-D3(BJ)": 11.15, "r²SCAN-D4": 11.36, "B2GP-PLYP-D3(BJ)": 11.18, "CCSD(T)": 11.47}, "agreement": "They agree on its sign, and span 0.32 eV (3% of ωB97M-V's).", "of_which_eV": {"zero-point": -0.17, "spin–orbit": 0.0}, "dissociation_energy_of_FeCpH⁺_into_these_in_ωB97M-V_eV": 3.53}, {"dissociative ionisation": "e⁻ + FeCpH → FeH + Cp⁺ + 2 e⁻", "eV": {"ωB97M-V": 11.87, "PBE0-D3(BJ)": 11.93, "r²SCAN-D4": 11.88, "B2GP-PLYP-D3(BJ)": 12.17, "CCSD(T)": 12.46}, "agreement": "They agree on its sign, and span 0.59 eV (5% of ωB97M-V's).", "of_which_eV": {"zero-point": -0.1, "spin–orbit": -0.04}, "dissociation_energy_of_FeCpH⁺_into_these_in_ωB97M-V_eV": 4.24}, {"dissociative attachment": "e⁻ + FeCpH → FeH⁻ + Cp", "eV": {"ωB97M-V": 2.86, "PBE0-D3(BJ)": 2.86, "r²SCAN-D4": 2.76, "B2GP-PLYP-D3(BJ)": 3.13, "CCSD(T)": 3.14}, "agreement": "They agree on its sign, and span 0.38 eV (13% of ωB97M-V's).", "of_which_eV": {"zero-point": -0.2, "spin–orbit": 0.0}, "dissociation_energy_of_FeCpH⁻_into_these_in_ωB97M-V_eV": 3.68}, {"dissociative attachment": "e⁻ + FeCpH → FeH + Cp⁻", "eV": {"ωB97M-V": 1.77, "PBE0-D3(BJ)": 1.95, "r²SCAN-D4": 1.99, "B2GP-PLYP-D3(BJ)": 2.14, "CCSD(T)": 2.26}, "agreement": "They agree on its sign, and span 0.49 eV (28% of ωB97M-V's).", "of_which_eV": {"zero-point": -0.17, "spin–orbit": -0.04}, "dissociation_energy_of_FeCpH⁻_into_these_in_ωB97M-V_eV": 2.6}, {"ion pair": "e⁻ + FeCpH → FeH⁺ + Cp⁻ + e⁻", "eV": {"ωB97M-V": 9.39, "PBE0-D3(BJ)": 9.42, "r²SCAN-D4": 9.68, "B2GP-PLYP-D3(BJ)": 9.34, "CCSD(T)": 9.66}, "agreement": "They agree on its sign, and span 0.34 eV (4% of ωB97M-V's).", "of_which_eV": {"zero-point": -0.16, "spin–orbit": 0.0}}]}, {"parts": [{"species": "FeCp", "name": "(cyclopentadienyl)iron", "spins": {"FeCp": "sextet", "FeCp⁺": "quintet", "FeCp⁻": "quintet"}, "in_ωB97M-V_eV": {"adiabatic ionisation energy": 6.49, "adiabatic electron affinity": 0.87}}, {"species": "H", "name": "hydrogen atom", "spins": {"H": "doublet", "H⁺": "singlet", "H⁻": "singlet"}, "in_ωB97M-V_eV": {"adiabatic ionisation energy": 13.45, "adiabatic electron affinity": 0.76}}], "thresholds": [{"bond dissociation energy at 0 K": "FeCpH → FeCp + H", "eV": {"ωB97M-V": 3.28, "PBE0-D3(BJ)": 3.01, "r²SCAN-D4": 3.09, "B2GP-PLYP-D3(BJ)": 3.04, "CCSD(T)": 3.13}, "agreement": "They agree on its sign, and span 0.27 eV (8% of ωB97M-V's).", "of_which_eV": {"zero-point": -0.15, "spin–orbit": 0.0}}, {"dissociative ionisation": "e⁻ + FeCpH → FeCp⁺ + H + 2 e⁻", "eV": {"ωB97M-V": 9.77, "PBE0-D3(BJ)": 9.63, "r²SCAN-D4": 9.76, "B2GP-PLYP-D3(BJ)": 9.72, "CCSD(T)": 9.85}, "agreement": "They agree on its sign, and span 0.22 eV (2% of ωB97M-V's).", "of_which_eV": {"zero-point": -0.14, "spin–orbit": 0.0}, "dissociation_energy_of_FeCpH⁺_into_these_in_ωB97M-V_eV": 2.13}, {"dissociative ionisation": "e⁻ + FeCpH → FeCp + H⁺ + 2 e⁻", "eV": {"ωB97M-V": 16.73, "PBE0-D3(BJ)": 16.65, "r²SCAN-D4": 16.69, "B2GP-PLYP-D3(BJ)": 16.62, "CCSD(T)": 16.73}, "agreement": "They agree on its sign, and span 0.11 eV (1% of ωB97M-V's).", "of_which_eV": {"zero-point": -0.15, "spin–orbit": 0.0}, "dissociation_energy_of_FeCpH⁺_into_these_in_ωB97M-V_eV": 9.09}, {"dissociative attachment": "e⁻ + FeCpH → FeCp⁻ + H", "eV": {"ωB97M-V": 2.41, "PBE0-D3(BJ)": 2.37, "r²SCAN-D4": 2.27, "B2GP-PLYP-D3(BJ)": 2.39, "CCSD(T)": 2.36}, "agreement": "They agree on its sign, and span 0.14 eV (6% of ωB97M-V's).", "of_which_eV": {"zero-point": -0.2, "spin–orbit": 0.0}, "dissociation_energy_of_FeCpH⁻_into_these_in_ωB97M-V_eV": 3.23}, {"dissociative attachment": "e⁻ + FeCpH → FeCp + H⁻", "eV": {"ωB97M-V": 2.51, "PBE0-D3(BJ)": 2.43, "r²SCAN-D4": 2.41, "B2GP-PLYP-D3(BJ)": 2.54, "CCSD(T)": 2.41}, "agreement": "They agree on its sign, and span 0.13 eV (5% of ωB97M-V's).", "of_which_eV": {"zero-point": -0.15, "spin–orbit": 0.0}, "dissociation_energy_of_FeCpH⁻_into_these_in_ωB97M-V_eV": 3.34}, {"ion pair": "e⁻ + FeCpH → FeCp⁺ + H⁻ + e⁻", "eV": {"ωB97M-V": 9.01, "PBE0-D3(BJ)": 9.05, "r²SCAN-D4": 9.08, "B2GP-PLYP-D3(BJ)": 9.21, "CCSD(T)": 9.13}, "agreement": "They agree on its sign, and span 0.20 eV (2% of ωB97M-V's).", "of_which_eV": {"zero-point": -0.14, "spin–orbit": 0.0}}]}], "notes": ["In ωB97M-V the lowest dissociative ionisation here is e⁻ + FeCpH → FeCp⁺ + H + 2 e⁻, at 9.77 eV. It's the lowest in the other methods too.", "In ωB97M-V the lowest dissociative attachment here is e⁻ + FeCpH → FeH + Cp⁻, at 1.77 eV. It's the lowest in the other methods too."]}, "structures": [{"species": "FeCpH", "spin": "quintet", "⟨S²⟩_in_ωB97M-V": 6.01, "spins_relaxed": ["singlet", "triplet", "quintet"], "starts_relaxed": {"by the learned potential": 38, "by DFT": 4}, "in_ωB97X-D3(BJ)": {"parts": [{"part": "Fe", "count": 1, "Hirshfeld_charge_e": 0.32, "Hirshfeld_spin": 3.7}, {"part": "Cp", "count": 1, "distances_Å": {"Fe–C": [2.231, 2.245, 2.269, 2.294, 2.309]}, "Hirshfeld_charge_e": -0.14, "Hirshfeld_spin": 0.27}, {"part": "H", "count": 1, "distances_Å": {"Fe–H": 1.624}, "Hirshfeld_charge_e": -0.18, "Hirshfeld_spin": 0.03}], "angles_degrees": {"Cp–Fe–H": [178]}, "zero_point_energy_eV": 2.421, "atoms_Å": "Fe 0.000 0.000 0.000; C -1.527 -1.724 -0.168; C -0.224 -2.278 -0.150; C 0.482 -1.782 -1.277; C -0.391 -0.918 -1.995; C -1.633 -0.883 -1.305; H -2.299 -1.895 0.568; H 0.169 -2.950 0.599; H 1.499 -2.028 -1.549; H -0.158 -0.396 -2.912; H -2.506 -0.316 -1.595; H 0.532 1.266 0.867"}}, {"species": "FeCpH⁺", "spin": "quartet", "⟨S²⟩_in_ωB97M-V": 3.79, "spins_relaxed": ["doublet", "quartet", "sextet"], "starts_relaxed": {"by the learned potential": 54, "by DFT": 7}, "in_ωB97X-D3(BJ)": {"parts": [{"part": "Fe", "count": 1, "Hirshfeld_charge_e": 0.57, "Hirshfeld_spin": 2.92}, {"part": "Cp", "count": 1, "distances_Å": {"Fe–C": [2.135, 2.159, 2.341, 2.47, 2.483]}, "Hirshfeld_charge_e": 0.34, "Hirshfeld_spin": 0.07}, {"part": "H", "count": 1, "distances_Å": {"Fe–H": 2.54}, "Hirshfeld_charge_e": 0.09, "Hirshfeld_spin": 0.0}], "angles_degrees": {"Cp–Fe–H": [56]}, "zero_point_energy_eV": 2.57, "atoms_Å": "Fe 0.000 0.000 0.000; C -1.941 -0.896 -0.297; C -0.958 -1.806 -0.619; C -0.302 -1.374 -1.871; C -0.889 -0.231 -2.308; C -2.032 0.137 -1.398; H -2.662 -0.996 0.503; H -0.747 -2.733 -0.102; H 0.510 -1.901 -2.354; H -0.621 0.323 -3.198; H -2.994 0.078 -1.923; H -1.990 1.184 -1.043"}}, {"species": "FeCpH⁻", "spin": "quartet", "⟨S²⟩_in_ωB97M-V": 3.8, "spins_relaxed": ["doublet", "quartet", "sextet"], "starts_relaxed": {"by the learned potential": 40, "by DFT": 5}, "in_ωB97X-D3(BJ)": {"parts": [{"part": "Fe", "count": 1, "Hirshfeld_charge_e": -0.17, "Hirshfeld_spin": 2.91}, {"part": "Cp", "count": 1, "distances_Å": {"Fe–C": [2.246, 2.289, 2.321, 2.394, 2.414]}, "Hirshfeld_charge_e": -0.57, "Hirshfeld_spin": 0.08}, {"part": "H", "count": 1, "distances_Å": {"Fe–H": 1.647}, "Hirshfeld_charge_e": -0.25, "Hirshfeld_spin": 0.02}], "angles_degrees": {"Cp–Fe–H": [176]}, "zero_point_energy_eV": 2.362, "atoms_Å": "Fe 0.000 0.000 0.000; C -1.253 -0.258 -1.898; C -2.024 -0.613 -0.755; C -1.458 -1.795 -0.201; C -0.353 -2.167 -1.003; C -0.225 -1.223 -2.045; H -1.435 0.581 -2.554; H -2.909 -0.103 -0.399; H -1.814 -2.322 0.673; H 0.306 -3.006 -0.823; H 0.544 -1.220 -2.806; H 0.976 0.925 0.951"}}], "notes_on_the_results": {"doubts": ["ωB97M-V is 0.59 eV from CCSD(T) for e⁻ + FeCpH → FeH + Cp⁺ + 2 e⁻ (and over 0.35 eV for 2 more thresholds), so the main value is unsure.", "In the reference determinant of CCSD(T), FeH is a mixture of spins (⟨S²⟩ is 4.38, against 3.75 for a pure quartet), which makes CCSD(T) and B2GP-PLYP-D3(BJ) less sure.", "The quartet of FeCp lies too close to its sextet to be sure of its spin."]}, "run_times": ["search over shapes, conformers and spins, with the learned potential OrbMol-v2, 2 runs (2 to 12 atoms): 11 to 32 s each on 4 vCPUs (AMD EPYC).", "ωB97X-D3(BJ) relaxations of a neutral species, with its vibrations, and its single points in four functionals and with spin–orbit coupling, and its ions at that structure, its Hartree–Fock orbitals and its dipole in small fields, in PySCF, 2 runs (11 to 12 atoms): 1,887 to 1,977 s each on 8 vCPUs (AMD EPYC).", "CCSD(T) in a quadruple-zeta basis, in PySCF, 12 runs (11 to 12 atoms): 1,417 to 3,903 s each on 16 vCPUs (AMD EPYC, Intel Xeon).", "search over the ions' shapes, conformers and spins, with the learned potential OrbMol-v2, 3 runs (10 to 12 atoms): 28 to 87 s each on 4 vCPUs (AMD EPYC).", "ωB97X-D3(BJ) relaxations of a cation, with its vibrations, and its single points in four functionals and with spin–orbit coupling, in PySCF, 2 runs (11 to 12 atoms): 1,754 to 2,363 s each on 8 vCPUs (AMD EPYC).", "ωB97X-D3(BJ) relaxations of an anion, with its vibrations, and its single points in four functionals and with spin–orbit coupling, in PySCF, 2 runs (11 to 12 atoms): 1,584 to 2,781 s each on 8 vCPUs (AMD EPYC).", "ωB97X-D3(BJ) relaxations of a neutral species, with its vibrations, and its single points in four functionals and with spin–orbit coupling, and its ions at that structure, its Hartree–Fock orbitals and its dipole in small fields, in PySCF, 3 runs (1 to 10 atoms): 6 to 519 s each on 4 vCPUs (AMD EPYC).", "CCSD(T) in a quadruple-zeta basis, in PySCF, 6 runs (1 to 2 atoms): 4 to 58 s each on 4 vCPUs (AMD EPYC).", "ωB97X-D3(BJ) relaxations of a cation, with its vibrations, and its single points in four functionals and with spin–orbit coupling, in PySCF, 3 runs (1 to 10 atoms): 4 to 537 s each on 4 vCPUs (AMD EPYC, Intel Xeon).", "ωB97X-D3(BJ) relaxations of an anion, with its vibrations, and its single points in four functionals and with spin–orbit coupling, in PySCF, 3 runs (1 to 10 atoms): 4 to 441 s each on 4 vCPUs (AMD EPYC).", "CCSD(T) in a quadruple-zeta basis, in PySCF, 3 runs (10 atoms): 145 to 487 s each on 8 vCPUs (AMD EPYC, Intel Xeon)."]}